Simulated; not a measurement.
{"series": "On SnF₄(001), a reagent hands one Cl to one Sn atom that has 2 already, and leaves with one of the surface's halogen atoms", "what_changes": "the reagent", "about": "These values are gathered from the members' own records, and the series may have further members that aren't given here. A pair of members is compared in the methods that have both. The methods disagree on it if two put it in opposite orders, each by more than any stated margin, and it's otherwise too close to tell if one is within that margin. Signs are counted likewise. A percentage is null where the mean size is within the margin. Agreement between methods doesn't show that they're right.", "quantities": [{"quantity": "the barrier from the lowest earlier minimum on the surface to the saddle, in eV", "methods_and_checks": ["A model of a step in thermal atomic layer etching. Materials and reagents are varied systematically, so this pair needn't be a known or workable etch. A star marks what is bound to the surface. Each gas is the one written molecule, though some would condense or form dimers, as those of Al and Ga do strongly. Plane-wave PAW DFT on slabs in the DFT code, with no zero-point terms. A learned potential proposed the structures, r²SCAN+rVV10 converged them, and any other method is a single point on those. This sort missed our check against the temperatures at which chlorosilanes begin to exchange Cl for F on fluoride powders, which tests only an order. Over 14 cases, the path's highest point over the free reagent in r²SCAN+rVV10 put 16 of 22 like pairs (73%) in the measured order, where the mark was 75% and chance gives 50%. No other reagent or sort of surface was tested. Si(CH₃)₄, which doesn't react, lay above SiCl₄ on 5 of the 5 fluorides that have both values, where the mark was 5 of 6. No single step's measured barrier was found. RPBE has no dispersion term, so can put a state that dispersion binds, as it does a large adsorbed molecule, far too high. The methods' agreement is therefore also counted without it. A search with twice the effort and another seed led DFT to a highest saddle or a product over 0.1 eV lower in 8 of 28 repeated cases (by up to 1.19 eV), and to another sort of outcome in 3. On bare oxides alone, it found a lower one in 4 of 7. "], "members": [{"member": "BCl₃", "note": "F* + BCl₃ → Cl* + BFCl₂. B goes to a terminal F that isn't bonded to that Sn atom. The forms with several ligands are from one search alone. Its starting surface lies 0.1 eV above its lowest form. Its starting surface may be metastable. Its own record lists a doubt.", "r²SCAN+rVV10": 0.6, "HSE06-D3(BJ)": 0.72, "rev-vdW-DF2": 0.46, "RPBE": 0.77, "ωB97M-V": 0.58}, {"member": "TiCl₄", "note": "F* + TiCl₄ → Cl* + TiFCl₃. Ti goes to a bridging F of the same Sn atom. No path was converged up to one of its minima, so a higher saddle may lie there. In r²SCAN+rVV10 another proposed path, which wasn't followed, has a saddle 0.4 eV lower. The forms with several ligands are from one search alone. Its starting surface lies 0.1 eV above its lowest form. Its starting surface may be metastable. Its own record lists a doubt.", "r²SCAN+rVV10": 0.89, "HSE06-D3(BJ)": 0.92, "rev-vdW-DF2": 0.6, "RPBE": 0.59, "ωB97M-V": 0.93}], "agreement": {"margin": 0.03, "all methods but RPBE": {"on_each_member's_sign": {"agree": 2, "disagree": 0}, "on_each_pair's_order": {"agree": 1, "disagree": 0}}, "all methods": {"on_each_member's_sign": {"agree": 2, "disagree": 0}, "on_each_pair's_order": {"agree": 0, "disagree": 1}}, "HSE06-D3(BJ) against r²SCAN+rVV10": {"on_each_member's_sign": {"agree": 2, "disagree": 0}, "on_each_pair's_order": {"agree": 1, "disagree": 0}, "mean_difference": 0.075, "mean_absolute_difference_as_percent_of_the_mean_size": 10.1, "mean_absolute_difference_in_changes_between_members_as_percent_of_their_mean_size": 31.0}, "rev-vdW-DF2 against r²SCAN+rVV10": {"on_each_member's_sign": {"agree": 2, "disagree": 0}, "on_each_pair's_order": {"agree": 1, "disagree": 0}, "mean_difference": -0.215, "mean_absolute_difference_as_percent_of_the_mean_size": 28.9, "mean_absolute_difference_in_changes_between_members_as_percent_of_their_mean_size": 51.7}, "ωB97M-V against r²SCAN+rVV10": {"on_each_member's_sign": {"agree": 2, "disagree": 0}, "on_each_pair's_order": {"agree": 1, "disagree": 0}, "mean_difference": 0.01, "mean_absolute_difference_as_percent_of_the_mean_size": 4.0, "mean_absolute_difference_in_changes_between_members_as_percent_of_their_mean_size": 20.7}, "RPBE against r²SCAN+rVV10": {"on_each_member's_sign": {"agree": 2, "disagree": 0}, "on_each_pair's_order": {"agree": 0, "disagree": 1}, "mean_difference": -0.065, "mean_absolute_difference_as_percent_of_the_mean_size": 31.5, "mean_absolute_difference_in_changes_between_members_as_percent_of_their_mean_size": 162.1}}}, {"quantity": "the largest rise on the whole way from the reactants to the products, any desorption included, in eV", "methods_and_checks": ["A model of a step in thermal atomic layer etching. Materials and reagents are varied systematically, so this pair needn't be a known or workable etch. A star marks what is bound to the surface. Each gas is the one written molecule, though some would condense or form dimers, as those of Al and Ga do strongly. Plane-wave PAW DFT on slabs in the DFT code, with no zero-point terms. A learned potential proposed the structures, r²SCAN+rVV10 converged them, and any other method is a single point on those. This sort missed our check against the temperatures at which chlorosilanes begin to exchange Cl for F on fluoride powders, which tests only an order. Over 14 cases, the path's highest point over the free reagent in r²SCAN+rVV10 put 16 of 22 like pairs (73%) in the measured order, where the mark was 75% and chance gives 50%. No other reagent or sort of surface was tested. Si(CH₃)₄, which doesn't react, lay above SiCl₄ on 5 of the 5 fluorides that have both values, where the mark was 5 of 6. No single step's measured barrier was found. RPBE has no dispersion term, so can put a state that dispersion binds, as it does a large adsorbed molecule, far too high. The methods' agreement is therefore also counted without it. A search with twice the effort and another seed led DFT to a highest saddle or a product over 0.1 eV lower in 8 of 28 repeated cases (by up to 1.19 eV), and to another sort of outcome in 3. On bare oxides alone, it found a lower one in 4 of 7. "], "members": [{"member": "BCl₃", "note": "F* + BCl₃ → Cl* + BFCl₂. B goes to a terminal F that isn't bonded to that Sn atom. A rearrangement probably hides the desorption's cost, so it may be far too low. The forms with several ligands are from one search alone. Its starting surface lies 0.1 eV above its lowest form. Its starting surface may be metastable. Its own record lists a doubt.", "r²SCAN+rVV10": 0.6, "HSE06-D3(BJ)": 0.72, "rev-vdW-DF2": 0.46, "RPBE": 0.91, "ωB97M-V": 0.58}, {"member": "TiCl₄", "note": "F* + TiCl₄ → Cl* + TiFCl₃. Ti goes to a bridging F of the same Sn atom. No path was converged up to one of its minima, so a higher saddle may lie there. In r²SCAN+rVV10 another proposed path, which wasn't followed, has a saddle 0.4 eV lower. The forms with several ligands are from one search alone. Its starting surface lies 0.1 eV above its lowest form. Its starting surface may be metastable. Its own record lists a doubt.", "r²SCAN+rVV10": 0.89, "HSE06-D3(BJ)": 0.92, "rev-vdW-DF2": 0.6, "RPBE": 0.98, "ωB97M-V": 0.93}], "agreement": {"margin": 0.03, "all methods but RPBE": {"on_each_member's_sign": {"agree": 2, "disagree": 0}, "on_each_pair's_order": {"agree": 1, "disagree": 0}}, "all methods": {"on_each_member's_sign": {"agree": 2, "disagree": 0}, "on_each_pair's_order": {"agree": 1, "disagree": 0}}, "HSE06-D3(BJ) against r²SCAN+rVV10": {"on_each_member's_sign": {"agree": 2, "disagree": 0}, "on_each_pair's_order": {"agree": 1, "disagree": 0}, "mean_difference": 0.075, "mean_absolute_difference_as_percent_of_the_mean_size": 10.1, "mean_absolute_difference_in_changes_between_members_as_percent_of_their_mean_size": 31.0}, "rev-vdW-DF2 against r²SCAN+rVV10": {"on_each_member's_sign": {"agree": 2, "disagree": 0}, "on_each_pair's_order": {"agree": 1, "disagree": 0}, "mean_difference": -0.215, "mean_absolute_difference_as_percent_of_the_mean_size": 28.9, "mean_absolute_difference_in_changes_between_members_as_percent_of_their_mean_size": 51.7}, "ωB97M-V against r²SCAN+rVV10": {"on_each_member's_sign": {"agree": 2, "disagree": 0}, "on_each_pair's_order": {"agree": 1, "disagree": 0}, "mean_difference": 0.01, "mean_absolute_difference_as_percent_of_the_mean_size": 4.0, "mean_absolute_difference_in_changes_between_members_as_percent_of_their_mean_size": 20.7}, "RPBE against r²SCAN+rVV10": {"on_each_member's_sign": {"agree": 2, "disagree": 0}, "on_each_pair's_order": {"agree": 1, "disagree": 0}, "mean_difference": 0.2, "mean_absolute_difference_as_percent_of_the_mean_size": 26.8, "mean_absolute_difference_in_changes_between_members_as_percent_of_their_mean_size": 75.9}}}, {"quantity": "the saddle's energy from the gas, in eV", "methods_and_checks": ["A model of a step in thermal atomic layer etching. Materials and reagents are varied systematically, so this pair needn't be a known or workable etch. A star marks what is bound to the surface. Each gas is the one written molecule, though some would condense or form dimers, as those of Al and Ga do strongly. Plane-wave PAW DFT on slabs in the DFT code, with no zero-point terms. A learned potential proposed the structures, r²SCAN+rVV10 converged them, and any other method is a single point on those. This sort missed our check against the temperatures at which chlorosilanes begin to exchange Cl for F on fluoride powders, which tests only an order. Over 14 cases, the path's highest point over the free reagent in r²SCAN+rVV10 put 16 of 22 like pairs (73%) in the measured order, where the mark was 75% and chance gives 50%. No other reagent or sort of surface was tested. Si(CH₃)₄, which doesn't react, lay above SiCl₄ on 5 of the 5 fluorides that have both values, where the mark was 5 of 6. No single step's measured barrier was found. RPBE has no dispersion term, so can put a state that dispersion binds, as it does a large adsorbed molecule, far too high. The methods' agreement is therefore also counted without it. A search with twice the effort and another seed led DFT to a highest saddle or a product over 0.1 eV lower in 8 of 28 repeated cases (by up to 1.19 eV), and to another sort of outcome in 3. On bare oxides alone, it found a lower one in 4 of 7. "], "members": [{"member": "BCl₃", "note": "F* + BCl₃ → Cl* + BFCl₂. B goes to a terminal F that isn't bonded to that Sn atom. The forms with several ligands are from one search alone. Its starting surface lies 0.1 eV above its lowest form. Its starting surface may be metastable. Its own record lists a doubt.", "r²SCAN+rVV10": 0.29, "HSE06-D3(BJ)": 0.4, "rev-vdW-DF2": 0.18, "RPBE": 0.91, "ωB97M-V": 0.26}, {"member": "TiCl₄", "note": "F* + TiCl₄ → Cl* + TiFCl₃. Ti goes to a bridging F of the same Sn atom. No path was converged up to one of its minima, so a higher saddle may lie there. In r²SCAN+rVV10 another proposed path, which wasn't followed, has a saddle 0.4 eV lower. The forms with several ligands are from one search alone. Its starting surface lies 0.1 eV above its lowest form. Its starting surface may be metastable. Its own record lists a doubt.", "r²SCAN+rVV10": 0.46, "HSE06-D3(BJ)": 0.48, "rev-vdW-DF2": 0.27, "RPBE": 0.98, "ωB97M-V": 0.5}], "agreement": {"margin": 0.03, "all methods but RPBE": {"on_each_member's_sign": {"agree": 2, "disagree": 0}, "on_each_pair's_order": {"agree": 1, "disagree": 0}}, "all methods": {"on_each_member's_sign": {"agree": 2, "disagree": 0}, "on_each_pair's_order": {"agree": 1, "disagree": 0}}, "HSE06-D3(BJ) against r²SCAN+rVV10": {"on_each_member's_sign": {"agree": 2, "disagree": 0}, "on_each_pair's_order": {"agree": 1, "disagree": 0}, "mean_difference": 0.065, "mean_absolute_difference_as_percent_of_the_mean_size": 17.3, "mean_absolute_difference_in_changes_between_members_as_percent_of_their_mean_size": 52.9}, "rev-vdW-DF2 against r²SCAN+rVV10": {"on_each_member's_sign": {"agree": 2, "disagree": 0}, "on_each_pair's_order": {"agree": 1, "disagree": 0}, "mean_difference": -0.15, "mean_absolute_difference_as_percent_of_the_mean_size": 40.0, "mean_absolute_difference_in_changes_between_members_as_percent_of_their_mean_size": 47.1}, "ωB97M-V against r²SCAN+rVV10": {"on_each_member's_sign": {"agree": 2, "disagree": 0}, "on_each_pair's_order": {"agree": 1, "disagree": 0}, "mean_difference": 0.005, "mean_absolute_difference_as_percent_of_the_mean_size": 9.3, "mean_absolute_difference_in_changes_between_members_as_percent_of_their_mean_size": 41.2}, "RPBE against r²SCAN+rVV10": {"on_each_member's_sign": {"agree": 2, "disagree": 0}, "on_each_pair's_order": {"agree": 1, "disagree": 0}, "mean_difference": 0.57, "mean_absolute_difference_as_percent_of_the_mean_size": 152.0, "mean_absolute_difference_in_changes_between_members_as_percent_of_their_mean_size": 58.8}}}, {"quantity": "the adsorption energy, in eV", "methods_and_checks": ["A model of a step in thermal atomic layer etching. Materials and reagents are varied systematically, so this pair needn't be a known or workable etch. A star marks what is bound to the surface. Each gas is the one written molecule, though some would condense or form dimers, as those of Al and Ga do strongly. Plane-wave PAW DFT on slabs in the DFT code, with no zero-point terms. A learned potential proposed the structures, r²SCAN+rVV10 converged them, and any other method is a single point on those. This sort missed our check against the temperatures at which chlorosilanes begin to exchange Cl for F on fluoride powders, which tests only an order. Over 14 cases, the path's highest point over the free reagent in r²SCAN+rVV10 put 16 of 22 like pairs (73%) in the measured order, where the mark was 75% and chance gives 50%. No other reagent or sort of surface was tested. Si(CH₃)₄, which doesn't react, lay above SiCl₄ on 5 of the 5 fluorides that have both values, where the mark was 5 of 6. No single step's measured barrier was found. RPBE has no dispersion term, so can put a state that dispersion binds, as it does a large adsorbed molecule, far too high. The methods' agreement is therefore also counted without it. A search with twice the effort and another seed led DFT to a highest saddle or a product over 0.1 eV lower in 8 of 28 repeated cases (by up to 1.19 eV), and to another sort of outcome in 3. On bare oxides alone, it found a lower one in 4 of 7. "], "members": [{"member": "BCl₃", "note": "F* + BCl₃ → Cl* + BFCl₂. The forms with several ligands are from one search alone. Its starting surface lies 0.1 eV above its lowest form. Its starting surface may be metastable. Its own record lists a doubt.", "r²SCAN+rVV10": -0.31, "HSE06-D3(BJ)": -0.32, "rev-vdW-DF2": -0.28, "RPBE": 0.13, "ωB97M-V": -0.32}, {"member": "TiCl₄", "note": "F* + TiCl₄ → Cl* + TiFCl₃. The forms with several ligands are from one search alone. Its starting surface lies 0.1 eV above its lowest form. Its starting surface may be metastable. Its own record lists a doubt.", "r²SCAN+rVV10": -0.43, "HSE06-D3(BJ)": -0.44, "rev-vdW-DF2": -0.33, "RPBE": 0.39, "ωB97M-V": -0.43}], "agreement": {"margin": 0.03, "all methods but RPBE": {"on_each_member's_sign": {"agree": 2, "disagree": 0}, "on_each_pair's_order": {"agree": 1, "disagree": 0}}, "all methods": {"on_each_member's_sign": {"agree": 0, "disagree": 2}, "on_each_pair's_order": {"agree": 0, "disagree": 1}}, "HSE06-D3(BJ) against r²SCAN+rVV10": {"on_each_member's_sign": {"agree": 2, "disagree": 0}, "on_each_pair's_order": {"agree": 1, "disagree": 0}, "mean_difference": -0.01, "mean_absolute_difference_as_percent_of_the_mean_size": 2.7, "mean_absolute_difference_in_changes_between_members_as_percent_of_their_mean_size": 0.0}, "rev-vdW-DF2 against r²SCAN+rVV10": {"on_each_member's_sign": {"agree": 2, "disagree": 0}, "on_each_pair's_order": {"agree": 1, "disagree": 0}, "mean_difference": 0.065, "mean_absolute_difference_as_percent_of_the_mean_size": 17.6, "mean_absolute_difference_in_changes_between_members_as_percent_of_their_mean_size": 58.3}, "ωB97M-V against r²SCAN+rVV10": {"on_each_member's_sign": {"agree": 2, "disagree": 0}, "on_each_pair's_order": {"agree": 1, "disagree": 0}, "mean_difference": -0.005, "mean_absolute_difference_as_percent_of_the_mean_size": 1.4, "mean_absolute_difference_in_changes_between_members_as_percent_of_their_mean_size": 8.3}, "RPBE against r²SCAN+rVV10": {"on_each_member's_sign": {"agree": 0, "disagree": 2}, "on_each_pair's_order": {"agree": 0, "disagree": 1}, "mean_difference": 0.63, "mean_absolute_difference_as_percent_of_the_mean_size": 170.3, "mean_absolute_difference_in_changes_between_members_as_percent_of_their_mean_size": 316.7}}}, {"quantity": "the reaction energy, in eV", "methods_and_checks": ["A model of a step in thermal atomic layer etching. Materials and reagents are varied systematically, so this pair needn't be a known or workable etch. A star marks what is bound to the surface. Each gas is the one written molecule, though some would condense or form dimers, as those of Al and Ga do strongly. Plane-wave PAW DFT on slabs in the DFT code, with no zero-point terms. A learned potential proposed the structures, r²SCAN+rVV10 converged them, and any other method is a single point on those. This sort missed our check against the temperatures at which chlorosilanes begin to exchange Cl for F on fluoride powders, which tests only an order. Over 14 cases, the path's highest point over the free reagent in r²SCAN+rVV10 put 16 of 22 like pairs (73%) in the measured order, where the mark was 75% and chance gives 50%. No other reagent or sort of surface was tested. Si(CH₃)₄, which doesn't react, lay above SiCl₄ on 5 of the 5 fluorides that have both values, where the mark was 5 of 6. No single step's measured barrier was found. RPBE has no dispersion term, so can put a state that dispersion binds, as it does a large adsorbed molecule, far too high. The methods' agreement is therefore also counted without it. A search with twice the effort and another seed led DFT to a highest saddle or a product over 0.1 eV lower in 8 of 28 repeated cases (by up to 1.19 eV), and to another sort of outcome in 3. On bare oxides alone, it found a lower one in 4 of 7. "], "members": [{"member": "BCl₃", "note": "F* + BCl₃ → Cl* + BFCl₂. Its starting surface may be metastable. The surfaces before and after are each in the lowest form that was found with the ligand on that atom, and not the path's own. In that form, 1 Cl lies under the surface, and no way there was calculated. So that state's energy isn't that of binding on top. r²SCAN+rVV10 chose those forms, and in RPBE the path's own product is lower. Its own record lists a doubt.", "r²SCAN+rVV10": -0.15, "rev-vdW-DF2": -0.21, "RPBE": -0.08, "HSE06-D3(BJ)": -0.23, "ωB97M-V": -0.13}, {"member": "TiCl₄", "note": "F* + TiCl₄ → Cl* + TiFCl₃. Its starting surface may be metastable. The surfaces before and after are each in the lowest form that was found with the ligand on that atom, and not the path's own. In that form, 1 Cl lies under the surface, and no way there was calculated. So that state's energy isn't that of binding on top. Its own record lists a doubt.", "r²SCAN+rVV10": 0.24, "rev-vdW-DF2": 0.14, "RPBE": 0.2, "HSE06-D3(BJ)": 0.17, "ωB97M-V": 0.24}], "agreement": {"margin": 0.03, "all methods but RPBE": {"on_each_member's_sign": {"agree": 2, "disagree": 0}, "on_each_pair's_order": {"agree": 1, "disagree": 0}}, "all methods": {"on_each_member's_sign": {"agree": 2, "disagree": 0}, "on_each_pair's_order": {"agree": 1, "disagree": 0}}, "rev-vdW-DF2 against r²SCAN+rVV10": {"on_each_member's_sign": {"agree": 2, "disagree": 0}, "on_each_pair's_order": {"agree": 1, "disagree": 0}, "mean_difference": -0.08, "mean_absolute_difference_as_percent_of_the_mean_size": 41.0, "mean_absolute_difference_in_changes_between_members_as_percent_of_their_mean_size": 10.3}, "HSE06-D3(BJ) against r²SCAN+rVV10": {"on_each_member's_sign": {"agree": 2, "disagree": 0}, "on_each_pair's_order": {"agree": 1, "disagree": 0}, "mean_difference": -0.075, "mean_absolute_difference_as_percent_of_the_mean_size": 38.5, "mean_absolute_difference_in_changes_between_members_as_percent_of_their_mean_size": 2.6}, "ωB97M-V against r²SCAN+rVV10": {"on_each_member's_sign": {"agree": 2, "disagree": 0}, "on_each_pair's_order": {"agree": 1, "disagree": 0}, "mean_difference": 0.01, "mean_absolute_difference_as_percent_of_the_mean_size": 5.1, "mean_absolute_difference_in_changes_between_members_as_percent_of_their_mean_size": 5.1}, "RPBE against r²SCAN+rVV10": {"on_each_member's_sign": {"agree": 2, "disagree": 0}, "on_each_pair's_order": {"agree": 1, "disagree": 0}, "mean_difference": 0.015, "mean_absolute_difference_as_percent_of_the_mean_size": 28.2, "mean_absolute_difference_in_changes_between_members_as_percent_of_their_mean_size": 28.2}}}]}